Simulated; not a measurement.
{"material": "amorphous Al₆₀Zn₂₇P₁₃ oxide", "nominal_atomic_percent": {"Al": 24.05, "O": 59.92, "P": 5.21, "Zn": 10.82}, "how_its_cells_were_made": "The learned potential PET-MAD-S 1.6 cooled 6 melts of about 100 atoms (starting temperature 3000 to 3700 K) at 66 to 81 K/ps, with its pressure corrected to DFT's, to 45% of their starting temperature, and then to 300 K in a few ps. VASP, in r²SCAN+rVV10 without spin, then relaxed each glass's atoms and volume at 0 K. Springs kept the hot anions from pairing. So fast a quench leaves more disorder than a real glass has, and the composition may really crystallise or unmix.", "cell": "Number 1 of 6. One cell's values scatter about the glass's.", "atoms_in_the_cell": {"Al": 25, "O": 61, "P": 5, "Zn": 11}, "structure": {"method": "A learned potential's quench, last relaxed in r²SCAN+rVV10 by our DFT code.", "cubic_cell_side_angstrom": 10.637, "positions_angstrom": {"Al": [[9.38, 1.25, 1.04], [10.25, 5.2, 3.51], [1.79, 0.55, 5.91], [6.84, 9.94, 3.63], [7.12, 5.51, 9.43], [5.19, 2.99, 10.0], [8.31, 1.25, 6.02], [4.93, 7.65, 8.52], [4.51, 0.52, 8.23], [8.81, 2.96, 3.54], [5.74, 2.12, 2.67], [2.99, 9.29, 9.62], [10.62, 7.71, 2.25], [0.47, 2.96, 5.34], [2.43, 2.35, 8.09], [5.16, 7.71, 0.49], [6.94, 4.74, 4.25], [8.04, 9.04, 0.78], [9.98, 8.58, 5.55], [6.22, 0.35, 0.54], [8.03, 7.22, 3.39], [1.95, 1.28, 0.14], [1.69, 6.14, 5.05], [4.96, 7.33, 3.61], [2.6, 6.66, 2.35]], "O": [[3.04, 10.58, 0.12], [5.77, 8.03, 7.02], [7.75, 8.77, 2.6], [0.99, 6.44, 3.36], [1.94, 6.45, 8.55], [0.45, 0.71, 1.0], [4.52, 2.91, 6.35], [0.83, 7.54, 5.86], [2.87, 0.81, 7.33], [2.48, 2.55, 1.31], [7.02, 3.21, 3.28], [8.68, 4.73, 4.24], [6.91, 2.35, 6.01], [9.75, 8.66, 1.0], [6.2, 9.12, 0.6], [9.35, 8.49, 7.31], [0.18, 10.23, 5.76], [3.81, 7.82, 10.04], [9.18, 2.76, 0.25], [2.6, 4.93, 2.01], [1.33, 9.25, 9.08], [2.95, 9.95, 5.26], [4.39, 3.36, 2.68], [1.02, 2.33, 6.85], [4.35, 7.19, 1.95], [7.99, 6.5, 8.13], [5.58, 8.84, 4.24], [0.03, 8.89, 3.62], [9.57, 3.89, 8.72], [6.34, 5.24, 5.79], [5.8, 2.11, 0.76], [5.19, 1.48, 4.35], [4.35, 5.94, 8.1], [8.83, 0.95, 7.66], [10.35, 3.58, 2.79], [9.1, 1.33, 2.75], [4.15, 4.15, 0.26], [7.98, 10.56, 4.88], [3.21, 7.03, 4.1], [9.35, 6.49, 2.52], [4.04, 2.08, 9.05], [6.07, 6.82, 9.89], [2.65, 4.1, 8.26], [6.23, 4.04, 9.0], [0.19, 4.67, 0.17], [10.17, 7.14, 9.2], [5.41, 0.53, 6.64], [1.39, 1.69, 4.43], [1.25, 1.95, 9.37], [9.44, 2.32, 5.16], [8.55, 7.61, 5.02], [5.97, 0.41, 9.36], [0.65, 4.67, 5.0], [8.18, 8.68, 9.48], [6.25, 0.42, 2.39], [4.11, 9.39, 8.25], [8.36, 5.09, 10.57], [8.13, 0.18, 0.35], [1.48, 7.5, 1.18], [6.47, 6.31, 3.43], [2.78, 5.64, 6.3]], "P": [[5.46, 1.85, 5.79], [2.9, 5.5, 7.8], [9.53, 4.12, 10.23], [8.92, 7.69, 8.55], [3.46, 3.77, 1.56]], "Zn": [[10.26, 2.12, 8.27], [1.82, 8.82, 4.41], [7.12, 6.99, 6.23], [4.65, 9.32, 5.99], [7.73, 0.0, 8.81], [0.45, 9.5, 0.04], [0.99, 6.3, 10.3], [5.53, 4.33, 7.2], [0.96, 7.98, 7.74], [1.05, 2.23, 2.64], [9.95, 0.13, 4.0]]}}, "density": {"method": "The volume that VASP's r²SCAN+rVV10 gave after the learned potential's quench.", "known_error": "It was 4% from the measured density (root mean square) in 45 oxide glasses and dense films.", "g_per_cm3": 3.48}, "thermal_conductivity": {"method": "Calculated by the harmonic theory of Allen and Feldman, in r²SCAN+rVV10 without spin, by our plane-wave PAW DFT code. That relaxed the cell's atoms again at its volume, to 0.003 eV/Å, and found its force constants by perturbation theory, at 500 eV and Γ. They were interpolated to 4×4×4 wavevectors, with the long-ranged forces of the Born charges. A mode's diffusivity sums its couplings to the others by the heat flux, and we gave that sum's delta function a Gaussian's standard deviation of 1.4 meV, which is four spacings of the lower half of the modes. The modes have Bose–Einstein statistics, and the structure is frozen at every temperature. Anharmonicity, the long free paths of sound waves, any electrons' heat and a film's interfaces are left out.", "known_error": "It usually reads low, and it failed its check on films. For about 55 bulk oxide glasses at room temperature, it gave a median 0.8 of the measured value, and 0.65 to 1.1 for eight in ten. About a quarter of those were measured as diffusivities, which we multiplied by our own heat capacities. For 19 oxide and nitride films the median was 0.8 too, but that range was 0.5 to 1.6, and it predicted the changes between one laboratory's films no better than assuming none. In–Zn and In–Ga–Zn oxides read 0.45 to 0.75, and no oxide of Hf or Zr could be checked. Other temperatures are nearly unchecked, and the cold values can be much lower still, as Si₃N₄'s was at 100 K.", "at_300_k_w_per_m_k": 0.961, "along_x_y_and_z_at_300_k_w_per_m_k": [0.979, 0.987, 0.917], "by_temperature_w_per_m_k": {"100 K": 0.426, "150 K": 0.626, "200 K": 0.774, "250 K": 0.882, "300 K": 0.961, "400 K": 1.06, "500 K": 1.12, "600 K": 1.16}}, "dielectric_response": {"method": "Perturbation theory in r²SCAN+rVV10 by our DFT code, on a shifted 2×2×2 mesh, with the ions' part from the harmonic modes at Γ. One soft mode can dominate that part in a cell.", "known_error": "These weren't themselves checked against measurements. In 356 oxide cells both constants were a median 2% above those of a method in VASP, whose static constant erred by about 25% against measured oxides. That one was 1.6 to 1.8 times too high for five of nine films with much La or Zr, and only 0.4 to 0.6 of the four highest measured constants, those of Nb₂O₅, SrTa₂O₆, LaLuO₃ and a bismuth borate.", "electronic_dielectric_constant": 2.83, "static_dielectric_constant": 8.71, "mean_born_charges_e": {"Al": 2.75, "O": -1.79, "P": 3.54, "Zn": 2.04}}, "run_times": ["r²SCAN+rVV10 relaxation, perturbation theory with a field and Allen–Feldman sums in our DFT code (102 atoms): 424 s on 16 vCPUs (AMD EPYC)."]}